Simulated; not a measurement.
{"formula": "Bi2S6O21", "space_group": "P-1", "property": "point defect", "of": {"defect": "Ho on Bi's site", "site": ["Bi", "2i", 0.3416, 0.4136, 0.7239]}, "method": {"name": "HSE06 supercell at one k-point, with the atoms held where r²SCAN+rVV10 left them after a search in PBEsol, and corrected for its size, with the 4f electrons of Ho held in the core, as many as Ho³⁺ has", "program": "VASP 6.6.1, with our DFT code for the band gap and the permittivities, and pydefect 0.10.1 for the correction", "known_error": "This sort of defect wasn't checked systematically, but donors' levels deeper than 0.1 eV were 0.3 eV from measured ones on average, and anion vacancies' 0.5 eV; any level at which the 4f shell of Ho gains or loses an electron is missing, and so is any charge that needs one."}, "notes": ["Charges from +2 to −2 were calculated, in a supercell of 116 atoms whose images lie 11.7 Å apart. There, at one mean-value k-point, away from Γ, VASP relaxed 18 defect structures with PBEsol, and then, with r²SCAN+rVV10, the best at each charge that the defect held. A relaxation stops, often at its first step in the second functional, once it is predicted to gain under 4 meV more in the first or 8 meV in the second, and that gain is counted. One that runs out of steps may have up to 50 meV left. The size correction (after Kumagai and Oba) uses a static permittivity of 10.0 to 16.1 by axis. Of two sites it is on the one that is lowest at a charge of 0, by 0.12 eV in PBEsol. Its other charges were started only there, and on another site its levels may differ.", "An electron that might trap itself beside it wasn't sought.", "The remaining notes are on the crystal's structure and ground state.", "A crystal with this formula and space group has been made, but this one began from another, predicted structure, and needn't have the same arrangement of atoms.", "Without spin–orbit coupling, a wide gap in r²SCAN+rVV10 of an oxide of Bi is typically within about 10% of the measured edge of absorption.", "With spin–orbit coupling a gap in r²SCAN+rVV10 is usually too narrow, so it needn't be nearer the real one than the gap without."], "caution": "Some of these results are doubtful; see the notes after them.", "structure": {"cell": {"a": 6.54, "b": 10.185, "c": 11.474, "alpha": 91.13, "beta": 97.35, "gamma": 94.39}, "sites": [["Bi", "2i", 0.0906, 0.0944, 0.2668], ["Bi", "2i", 0.3416, 0.4136, 0.7239], ["S", "2i", 0.0838, 0.8098, 0.4493], ["S", "2i", 0.1296, 0.446, 0.2349], ["S", "2i", 0.1658, 0.1698, 0.9296], ["S", "2i", 0.2218, 0.6736, 0.9089], ["S", "2i", 0.4247, 0.0672, 0.7746], ["S", "2i", 0.4673, 0.702, 0.5419], ["O", "2i", 0.0169, 0.5118, 0.6894], ["O", "2i", -0.0118, 0.0975, 0.8615], ["O", "2i", 0.0052, 0.4216, 0.1068], ["O", "2i", 0.029, 0.7978, 0.5672], ["O", "2i", 0.0706, 0.2474, 0.6423], ["O", "2i", 0.166, 0.9414, 0.4234], ["O", "2i", 0.1878, 0.7776, 0.8245], ["O", "2i", 0.1698, 0.165, 0.0545], ["O", "2i", 0.2127, 0.3225, 0.2698], ["O", "2i", 0.2107, 0.302, 0.8885], ["O", "2i", 0.2477, 0.7121, 0.0296], ["O", "2i", 0.2681, 0.7153, 0.4406], ["O", "2i", 0.2396, 0.0076, 0.7032], ["O", "2i", 0.2905, 0.5474, 0.2191], ["O", "2i", 0.3686, 0.5831, 0.8756], ["O", "2i", 0.381, 0.6272, 0.6325], ["O", "2i", 0.4115, 0.0191, 0.2044], ["O", "2i", 0.364, 0.0869, 0.9072], ["O", "2i", 0.4058, 0.3741, 0.5253], ["O", "2i", 0.4472, 0.1668, 0.4233], ["O", "2i", 0.5107, 0.803, 0.2637]], "relaxed_in": "r²SCAN+rVV10", "starting_structure": "a calculated one from the Alexandria database"}, "values": {"stable_charges": null, "transition_levels": null}, "ground_state": {"method": "r²SCAN+rVV10", "program": "our DFT code", "energy_above_hull_meV_per_atom": 0, "magnetic_order": "none"}, "notes_on_the_results": {"notes": ["VASP then ran HSE06 on two of the defect's structures and on the perfect cell, with the atoms held. Those are the states that were stable in r²SCAN or might become so, and the hybrid hasn't tested any other charge. The valence-band top is the perfect cell's highest level, moved by r²SCAN's step from its k-point to the true top, and the gap of 6.0 eV is HSE06's by our DFT code. These values leave out spin–orbit coupling, which narrows the ground state's gap by 1.12 eV.", "Its levels in HSE06 aren't settled, since the study in r²SCAN, with self-interaction taken out, traps a hole on it, and the hybrid binds it less than that study does, and by under 0.6 eV if at all, on a structure from that study.", "Counting from the valence-band top, the study from r²SCAN+rVV10's energies, in the same gap, has (+1/0) at 1.05 eV. That study's energy at a charge of +1 isn't plain r²SCAN's, whose self-interaction tends to spread a carrier. The trapped hole's energy is taken from its orbital, as calculated in the same structure without that carrier. Not all of that study's levels are settled.", "These further numbers aren't settled. By HSE06's own states, at +1 and 0, (+1/0) lies 0.00 eV inside the valence band, and the charge is 0 throughout the gap.", "The remaining notes are on the crystal's structure and ground state.", "The crystal's relaxation moved far from the starting structure.", "The crystal's strongest bonds, judged by their lengths, formed layers before its relaxation, and now form a three-dimensional network.", "The ground state's band edges weren't searched for again with spin–orbit coupling, so its gap with that may be too wide."]}, "run_times": {"this_property": ["Our DFT code, r²SCAN single point, 2 runs (58 atoms): 14 s (16 k-points) and 39 s (60 k-points) on 16 vCPUs (AMD EPYC).", "Our DFT code, r²SCAN single point with band energies, 2 runs (58 atoms, 16 k-points): 20 s (bands at 14 k-points) and 51 s (bands at 63 k-points) on 16 vCPUs (AMD EPYC).", "Our DFT code, HSE06 single point with band energies (58 atoms, 8 k-points, bands at 1 k-point): 5.6 min on 32 vCPUs (AMD EPYC).", "Our DFT code, r²SCAN single point with band energies (58 atoms, 32 k-points, bands at 4 k-points): 27 s on 16 vCPUs (AMD EPYC).", "Our DFT code, r²SCAN DFPT Γ-point phonons, permittivity and Born charges with their ground state (58 atoms, 16 k-points, further k-points of its own for the field's response): 5.2 min on 16 vCPUs (AMD EPYC).", "pydefect, finite-size charge corrections, 21 runs: 2 to 16 s each on 4 vCPUs (AMD EPYC), summing to 2.2 min.", "Its runs, timed or not, include those on the perfect crystal, and the semilocal search for the defect's structures."]}}